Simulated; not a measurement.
{"formula": "Ba3Sb4", "space_group": "Fdd2", "property": "surface energy and band edges", "of": {"face": "(1 0 1)", "terminations": ["Sb, with 2 Ba at 0.75 Å beneath it as cut", "Ba, with Sb at 0.35 Å and Sb at 2.41 Å beneath it as cut"]}, "method": {"name": "r²SCAN+rVV10 on a slab", "program": "dft"}, "notes": ["The cut isn't flat, but goes round some atoms.", "The cut breaks 13.4 Ba–Sb (3.56 to 3.66 Å) bonds per nm², for the two new faces together.", "The slab's two sides differ, so its energy and stress are their means, and any pair of numbers is in the order of the terminations.", "The slab is bare and stoichiometric. A learned potential (PET-OMat) chose its cut.", "The values leave out spin–orbit coupling.", "The remaining notes are on the crystal's structure and ground state.", "Without spin–orbit coupling, a narrow gap in r²SCAN+rVV10 of a compound of Sb, Te, Hg or Tl can be too wide as well as too narrow."], "caution": "Some of these results are doubtful; see the notes after them.", "values": {"mean_surface_energy_J_per_m2": null, "ionisation_energy_eV": null, "electron_affinity_eV": null}, "structure": {"cell": {"a": 16.561, "b": 20.052, "c": 6.666}, "sites": [["Ba", "8a", 0, 0, 0], ["Ba", "16b", 0.0033, 0.1664, 0.47], ["Sb", "16b", 0.0837, 0.3311, 0.4737], ["Sb", "16b", 0.0881, 0.496, 0.0035]], "relaxed_in": "r²SCAN+rVV10", "starting_structure": "a calculated one, made by putting other elements into a structure from the Materials Project or the Crystallography Open Database and relaxing it with the learned potential PET-OMat", "slab": {"atoms": 84, "thickness_A": 18.6, "surface_cell": {"a": 8.93, "b": 20.05, "gamma": 90.0}}}, "ground_state": {"method": "r²SCAN+rVV10", "program": "dft", "energy_above_hull_meV_per_atom": 0, "magnetic_order": "none"}, "notes_on_the_results": {"notes": ["As cut, the slab seems to have an electric field inside, from a polar cut or from charge that passes between its sides, and it wasn't relaxed. Another termination of this face needn't have one. Such a field tilts a slab's levels, and makes its energy depend on its thickness. So its figures are unreliable, and none is given as a value."], "on_the_method": {"known_error": "None applies, since it gives no value."}}, "run_times": {"this_property": ["The learned potential PET-OMat, first guess at the structure, which DFT may not use (14 atoms): 9 s on 4 vCPUs (AMD EPYC).", "The learned potential PET-OMat, screening and relaxations of candidate slabs, 3 runs (at most 128 atoms): from 77 s (1 face) to 5.8 min (16 faces) on 16 vCPUs, summing to 8.5 min.", "r²SCAN+rVV10 relaxation in a fixed cell, 10 runs (cell with vacuum): from 51 s (28 atoms, 12 k-points, 7 steps) to 6.8 min (84 atoms, 10 k-points, 10 steps) on 16 vCPUs, summing to 34 min.", "r²SCAN+rVV10 single point, 21 runs: from 19 s (28 atoms, 6 k-points, cell with vacuum) to 7.6 min (84 atoms, 27 k-points, cell with vacuum) on 16 vCPUs, summing to 44 min.", "r²SCAN+rVV10 single point (14 atoms, 75 k-points): 30 s on 4 vCPUs (AMD EPYC).", "r²SCAN+rVV10 single point with band energies, 4 runs (cell with vacuum): from 1.8 min (42 atoms, 15 k-points, bands at 17 k-points) to 12 min (84 atoms, 27 k-points, bands at 11 k-points) on 16 vCPUs, summing to 30 min.", "r²SCAN+rVV10 single point with band energies (14 atoms, 45 k-points, bands at 1 k-point): 29 s on 4 vCPUs (AMD EPYC).", "HSE06 single point with band energies (14 atoms, 45 k-points, bands at 1 k-point): 22 s on 32 vCPUs (AMD EPYC).", "HSE06 single point with band energies (14 atoms, 45 k-points, bands at 1 k-point): 52 s on 32 vCPUs (AMD EPYC).", "HSE06 single point, 4 runs (cell with vacuum): from 91 s (28 atoms, 6 k-points) to 9.2 min (56 atoms, 4 k-points) on 16 vCPUs (AMD EPYC), summing to 18 min.", "Together these used 37 vCPU-hours.", "These runs were for 5 cuts of its faces together."]}}